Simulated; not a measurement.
{"formula": "HgCd3S4", "space_group": "Pmn2_1", "property": "Seebeck coefficient against doping and temperature", "of": {"carriers": "electrons"}, "method": {"name": "Boltzmann equation at a constant relaxation time, on HSE06's bands with spin–orbit coupling, as our own script fitted them to its levels and r²SCAN's", "program": "The DFT code and BoltzTraP2 26.3.1", "known_error": "In our only tests with gaps over 1 eV in r²SCAN, on three oxides and TiCoSb, whose gaps reach 2.2 eV, it fell short of all 14 measured coefficients, typically by a third. Our checks add no k-points between the lines that a note describes, so a value can occasionally be off by several times what they show, above all where many bands cross near an edge, as in a supercell."}, "notes": ["Each mass is that of one parabolic band with as many electrons and the same conductivity or Seebeck coefficient.", "The values without an axis are for grains of all orientations side by side.", "While one sign of carrier conducts, the coefficient depends on how the relaxation time changes with energy, and not on its length. The second set of values has scattering in proportion to the density of states, which in doped crystals missed measurements by more, nearly always falling short, and sometimes had the wrong sign.", "The highest power factor is sought among the dopings of 10¹⁷ to 10²¹ per cm³ that give the coefficient the carriers' own sign, and leave the Fermi level within 0.5 eV of the gap.", "Doping only moves the Fermi level in the static crystal's bands, which is crude at 10²¹ per cm³. Phonon drag and polarons are left out, and whether the crystal can be so doped or so heated isn't calculated.", "The remaining notes are on the crystal's structure and ground state.", "Without spin–orbit coupling, a narrow gap in r²SCAN+rVV10 of a compound of Sb, Te, Hg or Tl can be too wide as well as too narrow."], "structure": {"cell": {"a": 8.297, "b": 7.186, "c": 6.758}, "sites": [["Hg", "2a", 0, 0.1666, 0], ["Cd", "2a", 0, 0.8337, 0.4994], ["Cd", "4b", 0.2501, 0.3333, 0.4993], ["S", "2a", 0, 0.1667, 0.3787], ["S", "2a", 0, 0.8311, 0.8747], ["S", "4b", 0.2483, 0.6657, 0.3747]], "relaxed_in": "r²SCAN+rVV10", "starting_structure": "a calculated one from the Alexandria database"}, "values": {"net_doping_per_cm3": [1e+18, 1e+19, 1e+20, 1e+21], "seebeck_coefficient_microvolt_per_K": {"300 K": [-255, -95, -25, null], "600 K": [-346, -164, -51, null], "900 K": [-402, -213, -75, null]}, "seebeck_coefficient_with_scattering_by_density_of_states_microvolt_per_K": {"300 K": [-209, null, -8, null], "600 K": [-293, -116, -18, null], "900 K": [-344, -157, -30, null]}, "seebeck_coefficient_by_axis_microvolt_per_K": {"a": {"300 K": [null, -95, -25, null], "600 K": [-346, -164, -51, null], "900 K": [-402, -213, -75, null]}, "b": {"300 K": [-255, -95, -25, null], "600 K": [-346, -164, -50, null], "900 K": [-401, -212, -75, null]}, "c": {"300 K": [-256, -95, -26, null], "600 K": [-346, -164, -51, null], "900 K": [-402, -214, -75, null]}}, "conductivity_over_relaxation_time_1e18_per_ohm_m_s": {"300 K": [0.17, 1.6, 12, null], "600 K": [0.16, 1.6, 12, null], "900 K": [0.15, 1.5, 12, null]}, "conductivity_over_relaxation_time_by_axis_1e18_per_ohm_m_s": {"a": {"300 K": [null, 1.6, 12, null], "600 K": [0.16, 1.5, 12, null], "900 K": [0.15, 1.4, 12, null]}, "b": {"300 K": [0.17, 1.6, 12, null], "600 K": [0.16, 1.5, 12, null], "900 K": [0.15, 1.4, 11, null]}, "c": {"300 K": [0.18, 1.7, 13, null], "600 K": [0.17, 1.7, 13, null], "900 K": [0.16, 1.6, 13, null]}}, "undoped_seebeck_coefficient_microvolt_per_K": {"900 K": -708}, "undoped_seebeck_coefficient_with_scattering_by_density_of_states_microvolt_per_K": {"900 K": -966}, "undoped_seebeck_coefficient_by_axis_microvolt_per_K": {"a": {"900 K": -696}, "b": {"900 K": -693}, "c": {"900 K": -731}}, "undoped_conductivity_over_relaxation_time_1e18_per_ohm_m_s": {"900 K": 0.00011}, "undoped_conductivity_over_relaxation_time_by_axis_1e18_per_ohm_m_s": {"a": {"900 K": 0.00011}, "b": {"900 K": 0.00011}, "c": {"900 K": 0.00012}}, "undoped_carriers_of_each_sign_per_cm3": {"900 K": 640000000000000.0}, "fermi_level_above_the_conduction_band_bottom_eV": {"300 K": [0.0, 0.1, 0.42, null], "600 K": [-0.07, 0.08, 0.41, null], "900 K": [-0.17, 0.04, 0.39, null]}, "conductivity_mass_in_electron_masses": {"300 K": [0.16, 0.17, 0.23, null], "600 K": [0.17, 0.18, 0.23, null], "900 K": [0.18, 0.19, 0.24, null]}, "seebeck_mass_in_electron_masses": {"300 K": [0.15, 0.16, 0.18, null], "600 K": [0.16, 0.16, 0.18, null], "900 K": [0.16, 0.17, 0.19, null]}, "highest_power_factor_over_relaxation_time_1e10_W_per_m_K2_s": {"300 K": 1.6, "600 K": 4.3, "900 K": 7.7}, "doping_at_that_power_factor_per_cm3": {"300 K": 5e+18, "600 K": 2e+19, "900 K": 3e+19}, "seebeck_coefficient_at_that_power_factor_microvolt_per_K": {"300 K": -133, "600 K": -133, "900 K": -135}, "gap_of_these_bands_eV": 1.75}, "ground_state": {"method": "r²SCAN+rVV10", "program": "dft", "energy_above_hull_meV_per_atom": 13, "magnetic_order": "none"}, "notes_on_the_results": {"notes": ["The bands are r²SCAN's, corrected by a fit to HSE06's own levels at 36 k-points. Near the edges the fit misses a point that is left out of it by about 4 meV, on average.", "The bands have a gap of 1.75 eV, against a gap of 1.18 eV in r²SCAN with spin–orbit coupling.", "Within 0.3 eV of their bottom, the conduction bands have minima at Γ (one valley).", "The sums count the calculated bands' states within 1.2 eV of the band edges, with BoltzTraP2's limit on the Fermi function's argument (fd._FD_XMAX) set to 60. For the second set, our script finds the mean squared velocity at each energy in bins of 0.005 meV, on up to eight randomly shifted k-meshes.", "BoltzTraP2 interpolated the bands from 378 k-points that symmetry leaves distinct, and misses further points near the edges by about 1 meV. The crystal's lattice planes lie up to 8.3 Å apart, so each k-point near a band edge was put on a line of 12 across the zone, at right angles to those planes. As a check, the sums were repeated with lines of half as many, and with a Fourier series that is smoother from one line to the next, each time with other random shifts. That changes the given tables of Seebeck coefficients and conductivities by 5% or less, with a coefficient's size taken as at least 86 μV/K and at most 500. Any that it changes by over 5%, or doesn't give, is null, as is an axis's coefficient wherever its conductivity is. So is any mass or power factor that rests on one, or itself changes by over 10%, or whose best doping isn't settled.", "The undoped values hang on the gap, and the coefficient above all on the assumption that electrons and holes have the same relaxation time. At 900 K they hold only for a perfect crystal, since a real one's defects can outnumber so few carriers. At 300 and 600 K so few carriers cross the gap that they aren't given.", "A Seebeck coefficient is also null where the Fermi level would lie over 0.5 eV beyond the gap, which wasn't calculated."]}, "run_times": {"this_property": ["r²SCAN single point, 2 runs (16 atoms): 23 s (36 k-points) and 44 s (96 k-points) on 4 vCPUs (AMD EPYC).", "r²SCAN single point with band energies (16 atoms, 36 k-points, bands at 72 k-points): 20 s on 16 vCPUs (AMD EPYC).", "r²SCAN single point with band energies (16 atoms, 36 k-points, bands at 5 k-points): 28 s on 4 vCPUs (AMD EPYC).", "r²SCAN+SOC single point with band energies, 5 runs (16 atoms, 36 k-points): from 28 s (bands at 6 k-points) to 88 s (bands at 67 k-points) on 16 vCPUs (AMD EPYC), summing to 4.5 min.", "Gaussian-process model of a hybrid's correction to the bands, 3 runs: 1 to 2 s each on 4 vCPUs (AMD EPYC), summing to 5 s.", "HSE06+SOC single point with band energies, 4 runs (16 atoms, 12 k-points, light settings): from 1.8 min (bands at 6 k-points) to 3.1 min (bands at 9 k-points) on 32 vCPUs, summing to 9.5 min.", "r²SCAN+SOC single point with band energies, 4 runs (16 atoms, 36 k-points): from 90 s (bands at 66 k-points) to 5.3 min (bands at 65 k-points) on 16 vCPUs (Intel Xeon), summing to 14 min.", "BoltzTraP2, band interpolation and Boltzmann transport, 3 runs (16 atoms, 18 bands): from 21 s to 27 s (both of those: 378 irreducible k-points) on 4 vCPUs (Intel Xeon), summing to 74 s.", "BoltzTraP2, band interpolation and search for valleys (16 atoms, 18 bands, 121 irreducible k-points): 7 s on 4 vCPUs (Intel Xeon).", "Together these used 10 vCPU-hours."]}}